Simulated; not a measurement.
{"formula": "Rb5CuP2", "space_group": "R-3m", "property": "orbital make-up of the electronic states", "method": {"name": "r²SCAN+rVV10, with Löwdin's projections of the states", "program": "our DFT code", "known_error": "In our tests on 61 crystals, our DFT code and VASP agreed within 0.05 eV on a centre and 1 point on a share nine times in ten, but another choice of orbitals often changes a share by 10 to 60% of itself, and typically moves a centre by 0.1 eV, or by 0.3 for an early metal's d and 0.7 for a metal's p."}, "notes": ["Our DFT code projects the states on free atoms' orbitals, made orthogonal by Löwdin's method, and our own script averages over energy, so counts and shares are approximate.", "A shell's centre is the mean energy of the middle 80% of its filled states, over all its element's atoms, and its marks are the means around their 10% and 90% points. Its count includes its share of the bonds, so a formally empty shell has one too.", "Energies are from the valence-band top, and states are counted down to −12 eV, or −17 for Rb 4p and P 3p. A shell may have gaps between its marks, so its centre is a mean and needn't be a level. Weight in a distant band can pull a mark far out, and the centre too.", "The shares of the highest filled and the lowest empty state are means over any states that are degenerate with them. Those within 0.3 eV can differ, since a flatter band nearby can outweigh that state.", "These states are calculated without spin–orbit coupling, which would split Rb 4p.", "The remaining notes are on the crystal's structure and ground state.", "The gap in r²SCAN+rVV10 is typically 20 to 30% too narrow, by our tests."], "caution": "Some of these results are doubtful; see the notes after them.", "values": {"filled_shells": {"Rb 4p": {"electrons_per_atom": 6.0, "centre_eV": -12.63, "lower_mark_eV": -13.5, "upper_mark_eV": -12.2}, "Cu 3d": {"electrons_per_atom": 9.8, "centre_eV": -2.17, "lower_mark_eV": -2.7, "upper_mark_eV": -1.3}, "P 3p": {"electrons_per_atom": 4.7, "centre_eV": -1.15, "lower_mark_eV": -2.8, "upper_mark_eV": -0.2}}, "shares_within_0.3_eV_of_the_valence_band_top_percent": {"P 3p": 70, "Cu 3d": 18, "the rest": 11}, "shares_within_0.3_eV_of_the_conduction_band_bottom_percent": {"Cu 3d": 6, "P 3p": 5, "the rest": 89}, "shares_of_the_highest_filled_state_percent": {"P 3p": 77, "Cu 3d": 17, "the rest": 7}, "shares_of_the_lowest_empty_state_percent": {"Cu 3d": 6, "the rest": 93}}, "structure": {"cell": {"a": 5.797, "c": 26.182}, "sites": [["Rb", "3a", 0, 0, 0], ["Rb", "6c", 0, 0, 0.1389], ["Rb", "6c", 0, 0, 0.2834], ["Cu", "3b", 0, 0, 0.5], ["P", "6c", 0, 0, 0.4154]], "relaxed_in": "r²SCAN+rVV10", "starting_structure": "a calculated one from the Alexandria database"}, "ground_state": {"method": "r²SCAN+rVV10", "program": "our DFT code", "energy_above_hull_meV_per_atom": 0, "magnetic_order": "none"}, "notes_on_the_results": {"notes": ["The highest energy at which Rb 4p holds most of the states is −12.13 eV, and the next band begins 2.90 eV above that.", "The rest of the states lies in shells that aren't named, such as most elements' outer s, or in no orbital, as between the atoms. At the conduction-band bottom it is so large that the named shells are a poor description. Most metals' empty p shells aren't projected on, so their neighbours' counts and shares take in part of that weight."]}, "run_times": {"this_property": ["Our DFT code, r²SCAN+rVV10 single point with density of states (8 atoms, 5×5×5 k-mesh, 11×11×11 k-mesh for the density of states): 13 s on 16 vCPUs (Intel Xeon)."]}}